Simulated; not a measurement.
{"formula": "Cs2Mo5O16", "space_group": "C2/c", "property": "relaxed structure and formation energy", "method": {"name": "r²SCAN", "program": "dft", "known_error": "On oxides and halides in our tests, it missed measured formation enthalpies by 0.07 eV per atom and volumes by 1% on average. Its competing phases and elements may have used any of our builds. Put on one zero, their energies agreed within 0.13 meV per atom in nine of ten, but about one magnetic run in fifty ended in another state."}, "notes": ["A learned potential took the relaxation's first steps, and DFT finished it. No distortion of lower symmetry was looked for, except any that an order of spins or orbitals brings, so the crystal may be unstable against one.", "The hull is built from a list of measured and predicted phases of these elements, in the same method. Most of those were relaxed by a learned potential and then loosely by DFT, which in a few left the potential's cell as it was.", "In our tests the cohesive energies of 22 transition metals missed by 0.4 eV per atom on average, and a compound carries its elements' errors in proportion.", "A label such as Mo1 counts that element's sites, in the structure's order.", "The formation energy is relative to bcc Cs, bcc Mo and O₂ molecules.", "Our list of phases has no other structure of this formula, so none was compared.", "In a wide-gap oxide of Ti, V, Nb, Ta, Mo or W, the gap in r²SCAN is typically 0 to 15% below the measured edge of absorption, by our tests."], "values": {"formation_energy_eV_per_atom": -2.172, "energy_above_hull_meV_per_atom": 0, "cohesive_energy_eV_per_atom": 5.43, "band_gap_eV": 3.33, "gap_is_direct": true, "least_direct_gap_eV": 3.33, "density_g_per_cm3": 4.55, "volume_Å3_per_atom": 15.88, "magnetic_order": "none", "dimensions_of_bonding": 3, "is_polar": false, "nearest_neighbours_Å": {"Mo–O": 1.7, "Cs–O": 3.03}, "neighbours": {"Cs": "10 O at 3.03 to 3.64 Å [2 more O at 4.04 to 4.08 Å]", "Mo1": "6 O (2 at 1.72, 2 at 1.93 and 2 at 2.26 Å, the nearest two 105° apart) [MoO₆ octahedron, uneven bonds, angles 71 to 105°]", "Mo2 and Mo3": "6 O (4 at 1.70 to 1.96 and 2 at 2.21 to 2.49 Å) [MoO₆ octahedron, uneven bonds, angles 72 to 106°]", "O1": "3 Mo (1 at 1.85, 1 at 2.21 and 1 at 2.26 Å)", "O2": "2 Mo at 1.72 and 2.49 Å (168° apart) and 1 Cs at 3.64 Å", "O3": "3 Mo (1 at 1.95, 1 at 1.96 and 1 at 2.25 Å, the nearest two 144° apart)", "O4": "2 Mo at 1.71 and 2.39 Å (168° apart)", "O5": "2 Mo at 1.91 and 1.93 Å (120° apart) and 1 Cs at 3.03 Å", "O6": "1 Mo at 1.70 Å and 2 Cs at 3.45 and 3.46 Å", "O7 and O8": "1 Mo at 1.71 to 1.72 Å and 3 Cs at 3.07 to 3.32 Å"}, "shortest_distances_of_other_pairs_Å": {"Mo–Mo": 3.32}, "lowest_mixture_of_other_formulas": [{"formula": "Cs2Mo3O10", "space_group": "C2/c", "share_of_atoms": 0.652, "formation_energy_eV_per_atom": -2.223, "structure_is_from": "the Materials Project"}, {"formula": "MoO3", "space_group": "P2_1/c", "share_of_atoms": 0.348, "formation_energy_eV_per_atom": -2.069, "structure_is_from": "the Materials Project"}], "energy_above_that_mixture_meV_per_atom": -3}, "measured": ["Measured at an unlisted temperature: a = 21.440 Å, b = 5.559 Å, c = 14.338 Å and β = 122.74° (Gatehouse and Miskin, Acta Crystallographica B 31, 1293, 1975; COD 2106508). The relaxed volume is 1.7% larger. In the measured cell, the relaxed fractional coordinates put every atom within 0.07 Å of its measured place.", "Measured: volume 15.62 Å³/atom (diffraction)."], "structure": {"cell": {"a": 21.689, "b": 5.542, "c": 14.365, "beta": 122.17}, "sites": [["Cs", "8f", 0.2206, 0.1593, 0.3351], ["Mo", "4e", 0, 0.1373, 0.25], ["Mo", "8f", 0.062, 0.3303, 0.6086], ["Mo", "8f", 0.1083, 0.2154, 0.9642], ["O", "8f", 0.0096, 0.1802, 0.6598], ["O", "8f", 0.0287, 0.3271, 0.1857], ["O", "8f", 0.0565, 0.3935, 0.02], ["O", "8f", 0.071, 0.1046, 0.5351], ["O", "8f", 0.0964, 0.0357, 0.3653], ["O", "8f", 0.1341, 0.4515, 0.9171], ["O", "8f", 0.149, 0.3639, 0.7199], ["O", "8f", 0.1884, 0.146, 0.0852]], "relaxed_in": "r²SCAN", "before_relaxation": {"source": "a measured one from the Crystallography Open Database", "space_group": "C2/c", "cell": {"a": 21.44, "b": 5.559, "c": 14.338, "beta": 122.74}, "sites": [["Cs", "8f", 0.2211, 0.1616, 0.3357], ["Mo", "4e", 0, 0.135, 0.25], ["Mo", "8f", 0.0613, 0.3288, 0.6078], ["Mo", "8f", 0.1096, 0.2169, 0.9628], ["O", "8f", 0.0087, 0.178, 0.6616], ["O", "8f", 0.0286, 0.326, 0.1868], ["O", "8f", 0.0571, 0.396, 0.0184], ["O", "8f", 0.0724, 0.102, 0.5368], ["O", "8f", 0.0995, 0.039, 0.3676], ["O", "8f", 0.1362, 0.451, 0.9154], ["O", "8f", 0.1494, 0.367, 0.7226], ["O", "8f", 0.1907, 0.154, 0.0854]]}}, "notes_on_the_results": {"notes": ["Through their 6 O, Mo1 and Mo2 each share edges with 2 Mo, and corners with 4 Mo (Mo–O–Mo 144 to 168°). Through its 6 O, Mo3 shares edges with 2 Mo, and corners with 2 Mo (Mo–O–Mo 144 to 168°). That count leaves out Cs.", "The MoO₃ in the mixture lies 28 meV per atom below a measured form, which is in space group Pnma (COD 9014987).", "The relaxed crystal is itself among the listed phases, one from the Materials Project, and the Materials Project or the COD lists a sample in its space group.", "No moments survive from a start with parallel spins.", "The band gap is direct, at a point near k = (0.44, 0, 0). The valence bands are as high at the zone-boundary point k = (0, 0, 0.5), to within 0.01 eV. Here k is in the reciprocal axes of the conventional cell."]}, "run_times": {"relaxation_and_ground_state": ["The learned potential PET-MAD, first guess at the structure, which DFT may not use (46 atoms): 24 s on 4 vCPUs (AMD EPYC).", "r²SCAN single point, 2 runs (46 atoms): 16 s (60 k-points) and 22 s (24 k-points, spin-polarised) on 16 vCPUs (AMD EPYC).", "r²SCAN relaxation (46 atoms, 24 k-points, 7 steps): 23 s on 16 vCPUs (AMD EPYC).", "r²SCAN single point with band energies, 2 runs (46 atoms, 24 k-points): 21 s (bands at 28 k-points) and 37 s (bands at 60 k-points) on 16 vCPUs (AMD EPYC).", "Together these used 33 vCPU-minutes."]}}